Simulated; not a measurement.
{"formula": "C14H14N4O7", "space_group": "P2_1", "property": "spin–orbit splittings at the band edges", "method": {"name": "r²SCAN with spin–orbit coupling", "program": "dft", "known_error": "In our tests on 11 semiconductors with no atom heavier than tellurium, r²SCAN's split-off energies were typically 5% under the measured ones (in Carrier and Wei, arXiv:cond-mat/0403409), while its gaps are usually too narrow, and its spin splittings have had only one test against measurement (Sakano et al., arXiv:1205.3005)."}, "notes": ["The bands, and so the gap, were made self-consistent with spin–orbit coupling, with no atom moved.", "Coordinates of k are in the reciprocal axes of the conventional cell."], "caution": "The crystal's structure or ground state is in some doubt; see the notes after the results.", "values": {"r²SCAN_gap_without_the_coupling_eV": 1.91, "r²SCAN_gap_with_the_coupling_eV": 1.91, "valence_top_at": "zone-boundary point k = (0, 0, 0.5)", "conduction_bottom_at": "Γ", "valence_spin_splitting_meV": 0, "valence_spin_splitting_coefficient_α_eV_Å": "under 0.05", "conduction_spin_splitting_meV": 0, "conduction_spin_splitting_coefficient_α_eV_Å": "under 0.05"}, "structure": {"cell": {"a": 6.229, "b": 7.795, "c": 15.192, "beta": 89.55}, "sites": [["C", "2a", 0.0365, 0.0022, 0.3183], ["C", "2a", 0.0551, 0.3087, 0.2671], ["C", "2a", 0.0862, 0.8397, 0.2653], ["C", "2a", 0.1372, 0.8543, 0.6777], ["C", "2a", 0.1426, 1, 0.4088], ["C", "2a", 0.2511, 0.8367, 0.9284], ["C", "2a", 0.2501, 0.6852, 0.9783], ["C", "2a", 0.2533, 0.9942, 0.969], ["C", "2a", 0.2602, -0.003, 0.0614], ["C", "2a", 0.256, 0.6866, 0.0705], ["C", "2a", 0.2662, 0.8434, 0.1107], ["C", "2a", 0.2797, 0.8888, 0.2059], ["C", "2a", 0.2889, 0.0885, 0.2062], ["C", "2a", 0.3467, 0.1547, 0.5115], ["H", "2a", 0.0486, 0.3099, 0.7772], ["H", "2a", 0.0974, 0.8523, 0.6078], ["H", "2a", 0.1361, 0.5103, 0.6691], ["H", "2a", 0.1186, 0.7285, 0.3065], ["H", "2a", 0.1896, 0.9826, 0.6957], ["H", "2a", 0.2693, 0.7642, 0.6876], ["H", "2a", 0.2496, 0.8281, 0.8575], ["H", "2a", 0.2217, 0.1871, 0.5591], ["H", "2a", 0.2527, 0.1122, 0.9316], ["H", "2a", 0.273, 0.2579, 0.0936], ["H", "2a", 0.2552, 0.5689, 0.1081], ["H", "2a", 0.4647, 0.2569, 0.5072], ["H", "2a", 0.4396, 0.1386, 0.2321], ["H", "2a", 0.4234, 0.0342, 0.5292], ["O", "2a", 0.1201, 0.8811, 0.4593], ["O", "2a", 0.1598, 0.4163, 0.2257], ["O", "2a", 0.2401, 0.3909, 0.9772], ["O", "2a", 0.257, 0.524, 0.8521], ["O", "2a", 0.2528, 0.1421, 0.4252], ["O", "2a", 0.4385, 0.1864, 0.7804], ["O", "2a", 0.4685, 0.3829, 0.6805], ["N", "2a", 0.1086, 0.1399, 0.2615], ["N", "2a", 0.2487, 0.5254, 0.9339], ["N", "2a", 0.2651, 0.135, 0.1148], ["N", "2a", 0.4783, 0.8134, 0.2506]], "relaxed_in": "r²SCAN+rVV10", "starting_structure": "a measured one from the Crystallography Open Database"}, "ground_state": {"method": "r²SCAN+rVV10", "program": "dft", "energy_above_hull_meV_per_atom": 372, "magnetic_order": "none"}, "notes_on_the_results": {"notes": ["Without the coupling, neither edge is a threefold level that lies clear of the other bands, so no split-off energy is given.", "Spins at the valence edge: the band's two branches lie within 1 meV of each other. Near the zone-boundary point k = (0, 0, 0.5) they have no splitting that is linear in k, or one with a coefficient under 0.05 eV Å.", "Spins at the conduction edge: the band's two branches lie within 1 meV of each other. Near Γ they have no splitting that is linear in k, or one with a coefficient under 0.05 eV Å.", "The remaining notes are on the crystal's structure and ground state.", "In our tests on crystals of molecules, so narrow a gap in r²SCAN+rVV10 was typically 25 to 40% narrower than HSE06's, which may itself be too narrow."]}, "run_times": {"this_property": ["r²SCAN single point, 2 runs (78 atoms): 9 s (18 k-points) and 21 s (60 k-points) on 16 vCPUs (AMD EPYC).", "r²SCAN single point with band energies, 2 runs (78 atoms, 18 k-points): 33 s (bands at 13 k-points) and 68 s (bands at 56 k-points) on 16 vCPUs (Intel Xeon).", "r²SCAN+SOC single point with band energies (78 atoms, 18 k-points, with a search for the band edges over many further k-points): 2.7 min on 16 vCPUs (AMD EPYC).", "Together these used 78 vCPU-minutes."]}}